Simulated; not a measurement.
{"formula": "YbPtO3", "space_group": "Cmcm", "property": "electric field gradients and quadrupole couplings", "method": {"name": "r²SCAN", "program": "dft", "known_error": "In our tests on 74 crystals, none a known magnet or with a U, 83 quadrupole couplings lay typically 10% from the measured ones, but small ones can be far off, and in four salts with nearly degenerate d orbitals Fe's Mössbauer splittings were mostly 1.6 to 3 times too large."}, "notes": ["The gradients are for atoms at rest. Vzz is the tensor's principal value of largest size. A coupling is the size of eQVzz/h, for the isotope's tabulated quadrupole moment Q (Stone, IAEA, INDC(NDS)-0833, 2021). A site's number counts its element's sites in the structure's order.", "Spin–orbit coupling is left out, which can move the gradients at and beside Yb and Pt. In our tests it moved some heavy elements' by next to nothing, and Bi's in Bi₂Se₃ by over half.", "The gradients are those of the magnetic state, whose order, uneven filling of the orbitals or slight distortion can give a site a gradient or an asymmetry that the structure's symmetry forbids. Where it makes a site's atoms differ, the largest is given. An NQR line leaves out the hyperfine field of that order, which would split it.", "The remaining notes are on the crystal's structure and ground state.", "r²SCAN binds trivalent Yb too weakly, by about 0.6 eV for each Yb atom beyond its usual error, and divalent YbCl₂ by 0.4, in our tests against measurement. It also puts Yb's filled 4f levels too high, which narrows the gap of a compound of divalent Yb or closes it.", "r²SCAN can give a metal moments that are too large, or that the real one lacks, and can choose the wrong order."], "caution": "Some of these results are doubtful; see the notes after them.", "structure": {"cell": {"a": 3.304, "b": 9.773, "c": 7.182}, "sites": [["Yb", "4c", 0, 0.2493, 0.25], ["Pt", "4a", 0, 0, 0], ["O", "4c", 0, 0.9081, 0.25], ["O", "8f", 0, 0.3658, 0.5471]], "relaxed_in": "r²SCAN", "starting_structure": "a calculated one from the Alexandria database"}, "values": {"sites": {"Yb": {"Vzz_1e21_V_per_m2": null}, "Pt": {"Vzz_1e21_V_per_m2": null}, "O1": {"Vzz_1e21_V_per_m2": -12.2, "asymmetry": 0.85, "Vzz_axis": "along a", "isotope": "17O", "quadrupole_coupling_size_MHz": 7.58, "highest_NQR_line_MHz": 2.05}, "O2": {"Vzz_1e21_V_per_m2": -11.1, "asymmetry": 0.84, "Vzz_axis": "at 89° to its shortest bond (to Pt)", "isotope": "17O", "quadrupole_coupling_size_MHz": 6.87, "highest_NQR_line_MHz": 1.86}}}, "ground_state": {"method": "r²SCAN", "program": "dft", "energy_above_hull_meV_per_atom": 250, "magnetic_order": "antiferromagnetic"}, "notes_on_the_results": {"notes": ["In 10²¹ V/m², Vzz comes out as −6.77 (asymmetry 0.20) at Yb. That isn't given as a value, since the f shell may be partly filled, and this calculation can't be relied on for which of its orbitals are filled.", "In 10²¹ V/m², Vzz comes out as +7.67 (asymmetry 0.00) at Pt. That isn't given as a value, since it's what is left of large parts that cancel, on which our codes have disagreed.", "By Löwdin's projections, O1's p orbital along the axis of Vzz holds 1.82 electrons, and the two across it 1.55 each on average; O2's p orbital along the axis of Vzz holds 1.80 electrons, and the two across it 1.55 each on average. These counts move charge from anions to cations, so they compare only between sites with like neighbours, and to about 0.03 electron. In our tests such counts followed large changes of a gradient, but not always those of about 10%.", "Where the asymmetry is near 1, Vzz's sign and axis say little.", "The remaining notes are on the crystal's structure and ground state.", "Another structure of this formula, one built by analogy with a form of YbNiO₃, in space group Pnma, lies 22 meV per atom below the crystal.", "With an open 4f shell on Yb, the crystal may really have a gap: in our tests r²SCAN left none in NaYbS₂, to which HSE06 gave 2.2 eV."]}, "run_times": {"this_property": ["r²SCAN single point with electric field gradients, with its SCF unconverged (20 atoms, 840 k-points, spin-polarised): 7.3 min on 16 vCPUs (Intel Xeon).", "r²SCAN single point with electric field gradients (20 atoms, 840 k-points, spin-polarised): 11 min on 32 vCPUs (Intel Xeon).", "r²SCAN single point with electric field gradients (20 atoms, 400 k-points, spin-polarised): 25 min on 16 vCPUs (Intel Xeon).", "r²SCAN single point (20 atoms, 400 k-points, spin-polarised): 22 min on 16 vCPUs (Intel Xeon).", "Together these used 21 vCPU-hours."]}}